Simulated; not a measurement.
{"formula": "KCoVS3", "space_group": "P2_1/m", "property": "plasma frequency and Fermi velocity", "method": {"name": "r²SCAN", "program": "The DFT code and BoltzTraP2 26.3.1", "known_error": "In our tests on 28 metals, its plasma frequencies missed the measured ones by 13% in the median and were mostly too high, most of all in the magnets Fe and FeSn, at 1.7 and 2.6 times the measured."}, "notes": ["BoltzTraP2 interpolated the bands from 637 irreducible k-points. The sums over the Fermi surface are at 300 K, without spin–orbit coupling. The plasma frequency is Drude's, unscreened. All electrons are taken to have one mean free path λ, which isn't calculated. Correlations that make electrons heavier are left out.", "These are the figures of the magnetic order that is given, and can change much with that order.", "The remaining notes are on the crystal's structure and ground state.", "r²SCAN can give a metal moments that are too large, or that the real one lacks, and can choose the wrong order.", "r²SCAN puts the magnetic metals Cr, Fe and Co too low in energy beside many of their compounds, so this crystal's energy above the hull may be too high."], "caution": "Some of these results are doubtful; see the notes after them.", "values": {"plasma_frequency_eV": 0.56, "rms_fermi_velocity_1e5_m_per_s": 1.46, "resistivity_times_mean_free_path_1e-16_ohm_m2": 260, "lowest_plasma_frequency_eV": 0.08, "highest_plasma_frequency_eV": 0.85, "resistivity_times_mean_free_path_along_best_axis_1e-16_ohm_m2": 129, "resistivity_times_mean_free_path_along_worst_axis_1e-16_ohm_m2": null, "spin_polarisation_of_current_percent": 36}, "structure": {"cell": {"a": 8.215, "b": 3.512, "c": 9.103, "beta": 114.49}, "sites": [["K", "2e", 0.2383, 0.25, 0.2557], ["Co", "2e", 0.0833, 0.25, 0.6073], ["V", "2e", 0.6891, 0.25, 0.1613], ["S", "2e", 0.1205, 0.25, 0.862], ["S", "2e", 0.5291, 0.25, 0.866], ["S", "2e", 0.7758, 0.25, 0.449]], "relaxed_in": "r²SCAN", "starting_structure": "a calculated one from the Alexandria database"}, "ground_state": {"method": "r²SCAN", "program": "dft", "energy_above_hull_meV_per_atom": 43, "magnetic_order": "ferrimagnetic", "kind_of_order_is_decided_in_this_method": false}, "notes_on_the_results": {"notes": ["The plasma frequency is 0.85 eV along b, 0.47 along [101] and 0.08 at 6° from [10−1], with a root mean square of 0.56.", "The resistivity times λ is 129 × 10⁻¹⁶ Ω m² along b, 281 along [101] and 4400 at 7° from [10−1], with a harmonic mean of 260. A product of over 999 isn't given as a value, since it is only rough, and the k-mesh's noise can make it far too low.", "The mean plasma frequency is 0.47 eV for the majority spin and 0.32 eV for the minority spin, which add in squares. In these sums the two spins have 0.04 and 0.07 states per eV and atom, with root-mean-square velocities of 2.03 and 1.03 × 10⁵ m/s. With one relaxation time, the current's spin polarisation is 36%, in favour of the majority spin.", "A plasma frequency under 0.2 eV may be mostly the k-mesh's noise.", "In this method it has few carriers, whose number rests on a slight overlap of the bands, so these figures are only rough.", "The remaining notes are on the crystal's structure and ground state.", "The magnetic order is undecided, since the lowest states are too close to rank with confidence.", "The ground state's bands, in r²SCAN, touch or overlap only slightly, and that functional can close a real gap."]}, "run_times": {"this_property": ["r²SCAN single point with band energies, 5 runs (12 atoms, 420 k-points, spin-polarised): from 37 s (bands at 88 k-points) to 66 s (bands at 637 k-points) on 16 vCPUs (Intel Xeon), summing to 4.0 min.", "BoltzTraP2, band interpolation and Boltzmann transport, 3 runs (12 atoms, 8 bands): from 2 s (237 irreducible k-points) to 4 s (637 irreducible k-points) on 4 vCPUs (AMD EPYC), summing to 9 s.", "Together these used 65 vCPU-minutes."]}}